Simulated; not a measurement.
{"formula": "C7H5ClO3", "space_group": "P2_1/c", "property": "spin–orbit splittings at the band edges", "method": {"name": "r²SCAN with spin–orbit coupling", "program": "dft", "known_error": "In our tests on 11 semiconductors with no atom heavier than tellurium, r²SCAN's split-off energies were typically 5% under the measured ones (in Carrier and Wei, arXiv:cond-mat/0403409), while its gaps are usually too narrow, and its spin splittings have had only one test against measurement (Sakano et al., arXiv:1205.3005)."}, "notes": ["The bands, and so the gap, were made self-consistent with spin–orbit coupling, with no atom moved.", "The crystal has an inversion, which with time reversal keeps every level twofold, so no band's spins are split.", "Coordinates of k are in the reciprocal axes of the conventional cell.", "The remaining notes are on the crystal's structure and ground state.", "In a crystal of molecules, the gap in r²SCAN+rVV10 was typically 35 to 45% narrower than by G₀W₀ in our tests."], "structure": {"cell": {"a": 3.639, "b": 14.451, "c": 12.592, "beta": 95.91}, "sites": [["C", "4e", 0.028, 0.2283, 0.0104], ["C", "4e", 0.0543, 0.2, 0.4365], ["C", "4e", 0.0864, 0.7141, 0.1714], ["C", "4e", 0.131, 0.6447, 0.5197], ["C", "4e", 0.2467, 0.7011, 0.7025], ["C", "4e", 0.2349, 0.1133, 0.4679], ["C", "4e", 0.2644, 0.6325, 0.6267], ["H", "4e", 0.0604, 0.0956, 0.2879], ["H", "4e", 0.1366, 0.2388, 0.0928], ["H", "4e", 0.1507, 0.5896, 0.4625], ["H", "4e", 0.3518, 0.69, 0.7851], ["H", "4e", 0.4942, 0.0442, 0.5801], ["O", "4e", 0.0692, 0.6494, 0.2468], ["O", "4e", 0.2679, 0.0497, 0.4022], ["O", "4e", 0.3634, 0.1052, 0.5688], ["Cl", "4e", 0.4559, 0.5268, 0.6663]], "relaxed_in": "r²SCAN+rVV10", "starting_structure": "a measured one from the Crystallography Open Database"}, "values": {"r²SCAN_gap_without_the_coupling_eV": 2.89, "r²SCAN_gap_with_the_coupling_eV": 2.89, "valence_top_at": "Γ", "conduction_bottom_at": "zone-boundary point k = (0.5, 0, 0)", "valence_spin_splitting_meV": 0, "valence_spin_splitting_coefficient_α_eV_Å": 0, "conduction_spin_splitting_meV": 0, "conduction_spin_splitting_coefficient_α_eV_Å": 0}, "ground_state": {"method": "r²SCAN+rVV10", "program": "dft", "energy_above_hull_meV_per_atom": 192, "magnetic_order": "none"}, "notes_on_the_results": {"notes": ["Without the coupling, neither edge is a threefold level that lies clear of the other bands, so no split-off energy is given."]}, "run_times": {"this_property": ["r²SCAN single point, 2 runs (64 atoms): 19 s (16 k-points) and 39 s (64 k-points) on 16 vCPUs (Intel Xeon).", "r²SCAN single point with band energies, 3 runs (64 atoms, 16 k-points): from 13 s (bands at 40 k-points) to 60 s (bands at 90 k-points) on 16 vCPUs, summing to 86 s.", "r²SCAN+SOC single point with band energies (64 atoms, 16 k-points, with a search for the band edges over many further k-points): 23 s on 16 vCPUs (AMD EPYC).", "Together these used 45 vCPU-minutes."]}}